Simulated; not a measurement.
{"subject": "A step of wet etching: the Si–O bond of SiF₃–OSiH₃, attacked in water by HF, with 4 further water molecules", "context": "The cluster is a free molecule that stands for one site of SiO₂, with no lattice to hold it. The etchant is met in dilute HF. Clusters and etchants are crossed systematically, so this needn't be a workable etch, and one step's rate isn't a film's etch rate.", "cluster_smiles": "F[Si:1](F)(F)[O:2][SiH3]", "etchant_smiles": "[FH:3]", "numbered_atoms": "1 is the centre, 2 leaves it, and 3 or an atom like it attacks. Protons on N, O, S and halogens are free to move, so the names are of the starting forms.", "total_charge": 0, "method": {"search": "A learned potential (OrbMol-v2), with a correction for the solvent that we fitted to DFT, searched at random for the complexes, intermediates and saddles, with protons passing directly or by way of the other molecules. It kept only paths on which the named etchant breaks the named bond, though a water may bind the centre too, and which leave the cluster's other bonds whole. So an attack by another of the molecules, on another bond or on a capping group may be faster. Most of that search ran on a quicker network that we taught to copy the potential, which then refined the lowest. All structures are closed shells, so no path by way of radicals, or of the solid's own electrons and holes, was searched.", "structures_and_vibrations": "B3LYP-D4 in PySCF, in a C-PCM continuum of water with SMD's radii (but at least 2 Å for metals), then converged the lowest candidates, followed each saddle downhill to both its ends by relaxations in short steps, and gave the vibrations, by differences of its forces. Its basis is def2-SVP on H to F, and def2-TZVP on heavier atoms without the main groups' f functions, with diffuse functions on N, chalcogens and halogens. Every structure, vibration and energy here is from DFT or beyond. ", "energies": "Final energies are single points by PySCF, in the def2-TZVPD basis with density fitting, in SMD's continuum of water at 25 °C, with SMD18's radii for Br and I and at least 2 Å for each metal. Elements past Kr have def2's scalar-relativistic core potentials, and there is no other relativity, no spin–orbit coupling and no counterpoise correction. The second continuum is C-PCM, with 1.2 times the van der Waals radii (1.32 Å for H, and at least 2.4 Å for metals) and no surface tensions. The values in a vacuum are on the same structures. There most ions with two or more negative charges don't bind their last electrons, which only the basis holds in. CCSD(T) is a composite estimate of its basis limit in a vacuum, with ωB97M-V's solvation energy added: Hartree–Fock in quadruple zeta, MP2's correlation extrapolated from triple and quadruple zeta (both by PySCF), and Psi4's DLPNO-CCSD(T) less its local MP2 in triple zeta, with its normal cut-offs, but for a tight one on pairs and looser ones on triples. The bases are jun-cc-pV(n+d)Z for H, B to F and Al to Cl, cc-pwCVnZ for the d block, and aug-cc-pwCVnZ less its highest diffuse shell for the heavier p block, with core potentials from Cu on. The d block's outer cores and the heavier p block's d shells are correlated, and other cores are frozen. On 14 small reactions of ours, the local approximation was 0.014 eV (0.6% of their mean size) from canonical CCSD(T) on average, and at most 0.04 eV (3%), and bound every complex a little too weakly.", "charges_and_bond_orders": "Charges, Wiberg's bond orders (both in intrinsic atomic orbitals) and frontier levels are ωB97M-V's in SMD. Atoms are numbered by their lines in that point's own structure, and angles are in degrees.", "free_energies": "A free energy adds to each method's energy the zero-point and thermal terms of a rigid rotor and harmonic oscillator, with Grimme's free-rotor entropy for soft modes, at 1 mol/L. Each state is the lowest arrangement that was found for it, with no symmetry number or entropy of conformers, so values are for one bond. Changes of conformer and of hydrogen bonds, the moves of protons away from an intermediate's centre or within the reactants' and products' complexes, and a metal's uptake of water are all taken to be fast.", "barriers_and_rates": "The barrier is the largest rise in free energy along the path, from the separate reactants, their complex, or any intermediate that is reached before that rise's top. B3LYP-D4, with estimated thermal terms, judges which minima off the path are so reached. But where such a minimum seemed deep enough to raise the barrier, and its way in lay within about 30 kJ/mol of that top, ωB97M-V at 25 °C settles it for all methods. Every method's barrier is along the path that is lowest by ωB97M-V, which needn't be its own lowest. Rates are Eyring's, with no tunnelling or recrossing. The continuum is that of pure water at 25 °C at every temperature, which is a rough stand-in for a hot or concentrated bath, and its own entropy is counted in the energy. Bringing molecules together costs a gas's entropy here, so a barrier from the separate reactants probably grows too fast with temperature, by roughly 15 kJ/mol in 100 K, and these rates give no reliable activation energy."}, "known_errors": "These calculations missed their check against measurements, in every method. On 31 measured rates of molecules in water, ωB97M-V's barriers are 13 kJ/mol (17%) off on average, which is over a hundredfold in rate. It orders 49 of 53 clearly different pairs of molecules' rates rightly, but its differences are about as far off as the measured ones are large. Against 19 etch rates of Si, Ge and their compounds, each taken as one site's barrier, it's 27 kJ/mol (30%) off, and orders only 16 of 21 clear pairs rightly, so it doesn't predict selectivities. Its 22 activation energies are 30 kJ/mol (51%) too low on average. No molecule tested an oxidation, fluoride's attack on Si, or any bond of Si or Ge but Si–O, and nothing tested HfO₂, ZrO₂, a low-k film or any III–V compound but AlN. For Si–O bonds, ωB97M-V's barriers are 13 kJ/mol (19%) too high on average for four methylsiloxanes with H₃O⁺ and OH⁻, but 30 (30%) too low against six etch rates of silica. In our own tests, three new searches in place of the one, with an earlier and less thorough way of following them up, moved 102 barriers by 4 kJ/mol (6%) on average, 13 of them by over 10, and by at most 26. Converging and vibrating the structures again in a triple-zeta basis on every atom moved 21 smaller cases' barriers by 1.2 kJ/mol (1.4%) on average, and by at most 4. The forces leave out the grid's response. Adding it, on a finer grid, moved 34 structures' free energies by 0.3 kJ/mol on average (0.4% of a typical barrier), and by at most 3.", "separate_reactants": {"about": "The zero of every level is the cluster alone at 1 mol/L, and the etchant together with its waters at 1 mol/L, each in the continuum.", "cluster": {"centre": "Si2", "centre's_charge": 2.16, "centre's_neighbours": [{"atoms": "Si2–O5", "group": "O(Si), which leaves", "length_ang": 1.569, "bond_order": 0.81, "charge": -1.02, "hydrogen_bonds_accepted": 0}, {"atoms": "Si2–F1", "group": "F", "length_ang": 1.585, "bond_order": 0.66, "charge": -0.57, "hydrogen_bonds_accepted": 0, "angle_from_the_leaving_atom": 112}, {"atoms": "Si2–F3", "group": "F", "length_ang": 1.586, "bond_order": 0.66, "charge": -0.57, "hydrogen_bonds_accepted": 0, "angle_from_the_leaving_atom": 112}, {"atoms": "Si2–F4", "group": "F", "length_ang": 1.586, "bond_order": 0.66, "charge": -0.57, "hydrogen_bonds_accepted": 0, "angle_from_the_leaving_atom": 112}], "highest_filled_eV": -11.712, "lowest_empty_eV": 0.612}, "etchant_with_its_waters": {"molecules": "HF + 4 H₂O", "highest_filled_eV": -11.544, "imaginary_modes_counted_as_real_per_cm": ["13i"]}}, "mechanism": "associative: the centre takes a new group, and the bond breaks afterwards", "lowest_path_found": [{"point": "the reactants' complex", "molecules": "Si₂H₃OF₃ + HF + 4 H₂O", "free_energy_at_25_C_kJ_per_mol": {"ωB97M-V": 22.7, "PBE0-D3(BJ)": 25.7, "r²SCAN-D4": 18.2, "LC-ωPBE-D3(BJ)": 26.3, "CCSD(T)": 27.6, "ωB97M-V in C-PCM": 30.7}, "energy_without_thermal_terms_by_ωB97M-V_kJ_per_mol": -29.1, "centre": "Si2", "centre's_charge": 2.13, "centre's_neighbours": [{"atoms": "Si2–O5", "group": "O(Si), which leaves", "length_ang": 1.577, "bond_order": 0.8, "charge": -1.02, "hydrogen_bonds_accepted": 0}, {"atoms": "Si2–F1", "group": "F", "length_ang": 1.591, "bond_order": 0.65, "charge": -0.57, "hydrogen_bonds_accepted": 0, "angle_from_the_leaving_atom": 109}, {"atoms": "Si2–F3", "group": "F", "length_ang": 1.584, "bond_order": 0.66, "charge": -0.56, "hydrogen_bonds_accepted": 0, "angle_from_the_leaving_atom": 114}, {"atoms": "Si2–F4", "group": "F", "length_ang": 1.585, "bond_order": 0.66, "charge": -0.57, "hydrogen_bonds_accepted": 0, "angle_from_the_leaving_atom": 114}]}, {"point": "held point 1", "what": "No lower saddle was found for this part, in which Si2–F7 forms and H15 moves from F7 to O10. In its place this is the structure relaxed with Si2–F7 held apart, from which DFT falls to the bonded side when it's let go.", "force_left_on_that_bond_eV_per_ang": 0.07, "free_energy_at_25_C_kJ_per_mol": {"ωB97M-V": 25.5, "PBE0-D3(BJ)": 28.4, "r²SCAN-D4": 21.2, "LC-ωPBE-D3(BJ)": 27.2, "CCSD(T)": 30.0, "ωB97M-V in C-PCM": 35.2}, "energy_without_thermal_terms_by_ωB97M-V_kJ_per_mol": -26.5, "centre": "Si2", "centre's_charge": 2.13, "centre's_neighbours": [{"atoms": "Si2–O5", "group": "O(Si), which leaves", "length_ang": 1.575, "bond_order": 0.81, "charge": -1.01, "hydrogen_bonds_accepted": 0}, {"atoms": "Si2–F1", "group": "F", "length_ang": 1.587, "bond_order": 0.66, "charge": -0.57, "hydrogen_bonds_accepted": 0, "angle_from_the_leaving_atom": 110}, {"atoms": "Si2–F3", "group": "F", "length_ang": 1.584, "bond_order": 0.66, "charge": -0.56, "hydrogen_bonds_accepted": 0, "angle_from_the_leaving_atom": 113}, {"atoms": "Si2–F4", "group": "F", "length_ang": 1.586, "bond_order": 0.66, "charge": -0.56, "hydrogen_bonds_accepted": 0, "angle_from_the_leaving_atom": 113}, {"atoms": "Si2–F7", "group": "FH", "length_ang": 3.278, "bond_order": 0, "charge": -0.58, "hydrogen_bonds_accepted": 1, "angle_from_the_leaving_atom": 68}], "other_imaginary_modes_counted_as_real_per_cm": ["25i"]}, {"point": "intermediate 1", "what": "an adduct", "molecules": "Si₂H₃OF₄⁻ + H₃O⁺ + 3 H₂O", "free_energy_at_25_C_kJ_per_mol": {"ωB97M-V": -5.1, "PBE0-D3(BJ)": -0.5, "r²SCAN-D4": -10.4, "LC-ωPBE-D3(BJ)": -1.4, "CCSD(T)": 4.7, "ωB97M-V in C-PCM": 11.0}, "energy_without_thermal_terms_by_ωB97M-V_kJ_per_mol": -77.0, "centre": "Si2", "centre's_charge": 2.05, "centre's_neighbours": [{"atoms": "Si2–O5", "group": "O(Si), which leaves", "length_ang": 1.659, "bond_order": 0.67, "charge": -1.01, "hydrogen_bonds_accepted": 1}, {"atoms": "Si2–F1", "group": "F", "length_ang": 1.631, "bond_order": 0.61, "charge": -0.59, "hydrogen_bonds_accepted": 0, "angle_from_the_leaving_atom": 121}, {"atoms": "Si2–F3", "group": "F", "length_ang": 1.691, "bond_order": 0.52, "charge": -0.63, "hydrogen_bonds_accepted": 0, "angle_from_the_leaving_atom": 92}, {"atoms": "Si2–F4", "group": "F", "length_ang": 1.643, "bond_order": 0.58, "charge": -0.58, "hydrogen_bonds_accepted": 1, "angle_from_the_leaving_atom": 119}, {"atoms": "Si2–F7", "group": "F", "length_ang": 1.699, "bond_order": 0.51, "charge": -0.61, "hydrogen_bonds_accepted": 1, "angle_from_the_leaving_atom": 91}]}, {"point": "saddle 1", "what": "Between the two ends of its descents, Si2–O11 forms.", "unstable_mode_per_cm": "63i", "that_mode_mostly_changes": ["Si2–O11"], "free_energy_at_25_C_kJ_per_mol": {"ωB97M-V": 12.1, "PBE0-D3(BJ)": 21.3, "r²SCAN-D4": 9.1, "LC-ωPBE-D3(BJ)": 16.6, "CCSD(T)": 23.6, "ωB97M-V in C-PCM": 24.9}, "energy_without_thermal_terms_by_ωB97M-V_kJ_per_mol": -54.2, "centre": "Si2", "centre's_charge": 2.03, "centre's_neighbours": [{"atoms": "Si2–O5", "group": "O(Si), which leaves", "length_ang": 1.7, "bond_order": 0.62, "charge": -0.99, "hydrogen_bonds_accepted": 1}, {"atoms": "Si2–F1", "group": "F", "length_ang": 1.689, "bond_order": 0.52, "charge": -0.62, "hydrogen_bonds_accepted": 0, "angle_from_the_leaving_atom": 89}, {"atoms": "Si2–F3", "group": "F", "length_ang": 1.631, "bond_order": 0.59, "charge": -0.61, "hydrogen_bonds_accepted": 0, "angle_from_the_leaving_atom": 108}, {"atoms": "Si2–F4", "group": "F", "length_ang": 1.65, "bond_order": 0.58, "charge": -0.61, "hydrogen_bonds_accepted": 0, "angle_from_the_leaving_atom": 146}, {"atoms": "Si2–F7", "group": "F", "length_ang": 1.672, "bond_order": 0.54, "charge": -0.63, "hydrogen_bonds_accepted": 0, "angle_from_the_leaving_atom": 89}, {"atoms": "Si2–O11", "group": "OH₂", "length_ang": 2.92, "bond_order": 0.06, "charge": -0.73, "hydrogen_bonds_accepted": 1, "angle_from_the_leaving_atom": 75}], "other_imaginary_modes_counted_as_real_per_cm": ["57i"]}, {"point": "intermediate 2", "what": "an adduct", "molecules": "Si₂H₅O₂F₄⁻ + H₃O⁺ + 2 H₂O", "free_energy_at_25_C_kJ_per_mol": {"ωB97M-V": 3.5, "PBE0-D3(BJ)": 15.5, "r²SCAN-D4": 0.3, "LC-ωPBE-D3(BJ)": 8.5, "CCSD(T)": 18.4, "ωB97M-V in C-PCM": 22.6}, "energy_without_thermal_terms_by_ωB97M-V_kJ_per_mol": -77.2, "centre": "Si2", "centre's_charge": 1.98, "centre's_neighbours": [{"atoms": "Si2–O5", "group": "O(Si), which leaves", "length_ang": 1.758, "bond_order": 0.53, "charge": -0.98, "hydrogen_bonds_accepted": 1}, {"atoms": "Si2–F1", "group": "F", "length_ang": 1.693, "bond_order": 0.51, "charge": -0.63, "hydrogen_bonds_accepted": 0, "angle_from_the_leaving_atom": 90}, {"atoms": "Si2–F3", "group": "F", "length_ang": 1.673, "bond_order": 0.54, "charge": -0.63, "hydrogen_bonds_accepted": 0, "angle_from_the_leaving_atom": 95}, {"atoms": "Si2–F4", "group": "F", "length_ang": 1.686, "bond_order": 0.53, "charge": -0.64, "hydrogen_bonds_accepted": 0, "angle_from_the_leaving_atom": 171}, {"atoms": "Si2–F7", "group": "F", "length_ang": 1.699, "bond_order": 0.5, "charge": -0.62, "hydrogen_bonds_accepted": 1, "angle_from_the_leaving_atom": 90}, {"atoms": "Si2–O11", "group": "OH₂", "length_ang": 1.951, "bond_order": 0.36, "charge": -0.69, "hydrogen_bonds_accepted": 0, "angle_from_the_leaving_atom": 86}]}, {"point": "saddle 2", "what": "Between the two ends of its descents, H18 moves from O9 to O5.", "unstable_mode_per_cm": "534i", "that_mode_mostly_changes": ["O9–H18", "O5–H18"], "free_energy_at_25_C_kJ_per_mol": {"ωB97M-V": 0.8, "PBE0-D3(BJ)": 10.2, "r²SCAN-D4": -4.6, "LC-ωPBE-D3(BJ)": 2.0, "CCSD(T)": 16.3, "ωB97M-V in C-PCM": 15.5}, "energy_without_thermal_terms_by_ωB97M-V_kJ_per_mol": -69.4, "note": "By ωB97M-V, with the thermal terms, it lies under a neighbouring minimum, and so is no barrier from that side.", "centre": "Si2", "centre's_charge": 1.99, "centre's_neighbours": [{"atoms": "Si2–O5", "group": "OH(Si), which leaves", "length_ang": 1.818, "bond_order": 0.46, "charge": -0.91, "hydrogen_bonds_accepted": 0}, {"atoms": "Si2–F1", "group": "F", "length_ang": 1.691, "bond_order": 0.5, "charge": -0.63, "hydrogen_bonds_accepted": 0, "angle_from_the_leaving_atom": 87}, {"atoms": "Si2–F3", "group": "F", "length_ang": 1.67, "bond_order": 0.54, "charge": -0.63, "hydrogen_bonds_accepted": 0, "angle_from_the_leaving_atom": 91}, {"atoms": "Si2–F4", "group": "F", "length_ang": 1.676, "bond_order": 0.54, "charge": -0.64, "hydrogen_bonds_accepted": 0, "angle_from_the_leaving_atom": 175}, {"atoms": "Si2–F7", "group": "F", "length_ang": 1.671, "bond_order": 0.53, "charge": -0.64, "hydrogen_bonds_accepted": 0, "angle_from_the_leaving_atom": 88}, {"atoms": "Si2–O11", "group": "OH₂", "length_ang": 1.92, "bond_order": 0.38, "charge": -0.69, "hydrogen_bonds_accepted": 0, "angle_from_the_leaving_atom": 88}], "other_changing_bonds": [{"atoms": "O5–H18", "length_ang": 1.204, "bond_order": 0.41}, {"atoms": "O9–H18", "length_ang": 1.213, "bond_order": 0.41}]}, {"point": "intermediate 3", "what": "an adduct", "molecules": "Si₂H₆O₂F₄ + 3 H₂O", "free_energy_at_25_C_kJ_per_mol": {"ωB97M-V": -8.1, "PBE0-D3(BJ)": 5.6, "r²SCAN-D4": -7.0, "LC-ωPBE-D3(BJ)": -4.1, "CCSD(T)": 3.6, "ωB97M-V in C-PCM": 4.7}, "energy_without_thermal_terms_by_ωB97M-V_kJ_per_mol": -81.7, "centre": "Si2", "centre's_charge": 2.0, "centre's_neighbours": [{"atoms": "Si2–O5", "group": "OH(Si), which leaves", "length_ang": 1.893, "bond_order": 0.39, "charge": -0.84, "hydrogen_bonds_accepted": 0}, {"atoms": "Si2–F1", "group": "F", "length_ang": 1.669, "bond_order": 0.55, "charge": -0.63, "hydrogen_bonds_accepted": 0, "angle_from_the_leaving_atom": 177}, {"atoms": "Si2–F3", "group": "F", "length_ang": 1.669, "bond_order": 0.53, "charge": -0.64, "hydrogen_bonds_accepted": 0, "angle_from_the_leaving_atom": 87}, {"atoms": "Si2–F4", "group": "F", "length_ang": 1.672, "bond_order": 0.54, "charge": -0.63, "hydrogen_bonds_accepted": 0, "angle_from_the_leaving_atom": 89}, {"atoms": "Si2–F7", "group": "F", "length_ang": 1.68, "bond_order": 0.51, "charge": -0.63, "hydrogen_bonds_accepted": 0, "angle_from_the_leaving_atom": 86}, {"atoms": "Si2–O11", "group": "OH₂", "length_ang": 1.854, "bond_order": 0.43, "charge": -0.71, "hydrogen_bonds_accepted": 0, "angle_from_the_leaving_atom": 88}]}, {"point": "saddle 3", "what": "Between the two ends of its descents, Si2–O5 breaks.", "unstable_mode_per_cm": "62i", "that_mode_mostly_changes": ["Si2–O5"], "free_energy_at_25_C_kJ_per_mol": {"ωB97M-V": 18.5, "PBE0-D3(BJ)": 26.6, "r²SCAN-D4": 15.1, "LC-ωPBE-D3(BJ)": 23.7, "CCSD(T)": 26.6, "ωB97M-V in C-PCM": 33.9}, "energy_without_thermal_terms_by_ωB97M-V_kJ_per_mol": -50.6, "centre": "Si2", "centre's_charge": 2.07, "centre's_neighbours": [{"atoms": "Si2–O5", "group": "OH(Si), which leaves", "length_ang": 3.201, "bond_order": 0.03, "charge": -0.92, "hydrogen_bonds_accepted": 0}, {"atoms": "Si2–F1", "group": "F", "length_ang": 1.661, "bond_order": 0.55, "charge": -0.62, "hydrogen_bonds_accepted": 0, "angle_from_the_leaving_atom": 80}, {"atoms": "Si2–F3", "group": "F", "length_ang": 1.635, "bond_order": 0.6, "charge": -0.6, "hydrogen_bonds_accepted": 0, "angle_from_the_leaving_atom": 72}, {"atoms": "Si2–F4", "group": "F", "length_ang": 1.664, "bond_order": 0.55, "charge": -0.63, "hydrogen_bonds_accepted": 0, "angle_from_the_leaving_atom": 89}, {"atoms": "Si2–F7", "group": "F", "length_ang": 1.62, "bond_order": 0.61, "charge": -0.6, "hydrogen_bonds_accepted": 0, "angle_from_the_leaving_atom": 176}, {"atoms": "Si2–O10", "group": "OH₂", "length_ang": 1.74, "bond_order": 0.55, "charge": -0.72, "hydrogen_bonds_accepted": 0, "angle_from_the_leaving_atom": 71}]}, {"point": "the products' complex", "molecules": "SiH₄O₂F₄ + SiH₄O + 2 H₂O", "free_energy_at_25_C_kJ_per_mol": {"ωB97M-V": -7.5, "PBE0-D3(BJ)": 6.1, "r²SCAN-D4": -8.9, "LC-ωPBE-D3(BJ)": -2.3, "CCSD(T)": 5.0, "ωB97M-V in C-PCM": 9.6}, "energy_without_thermal_terms_by_ωB97M-V_kJ_per_mol": -77.5, "centre": "Si2", "centre's_charge": 2.0, "centre's_neighbours": [{"atoms": "Si2–O5", "group": "OH(Si), which leaves", "length_ang": 3.789, "bond_order": 0, "charge": -0.9, "hydrogen_bonds_accepted": 1}, {"atoms": "Si2–F1", "group": "F", "length_ang": 1.677, "bond_order": 0.52, "charge": -0.63, "hydrogen_bonds_accepted": 0}, {"atoms": "Si2–F3", "group": "F", "length_ang": 1.699, "bond_order": 0.49, "charge": -0.61, "hydrogen_bonds_accepted": 1}, {"atoms": "Si2–F4", "group": "F", "length_ang": 1.673, "bond_order": 0.53, "charge": -0.64, "hydrogen_bonds_accepted": 0}, {"atoms": "Si2–F7", "group": "F", "length_ang": 1.672, "bond_order": 0.53, "charge": -0.64, "hydrogen_bonds_accepted": 0}, {"atoms": "Si2–O10", "group": "OH₂", "length_ang": 1.847, "bond_order": 0.43, "charge": -0.69, "hydrogen_bonds_accepted": 0}, {"atoms": "Si2–O11", "group": "OH₂", "length_ang": 1.844, "bond_order": 0.44, "charge": -0.69, "hydrogen_bonds_accepted": 0}], "imaginary_modes_counted_as_real_per_cm": ["3i"]}], "barrier": {"at_25_C_kJ_per_mol": {"ωB97M-V": 26.6, "PBE0-D3(BJ)": 28.4, "r²SCAN-D4": 25.5, "LC-ωPBE-D3(BJ)": 27.9, "CCSD(T)": 30.0, "ωB97M-V in C-PCM": 35.2}, "range_over_the_methods_kJ_per_mol": 9.7, "that_range_as_percent_of_ωB97M-V's_barrier": 36, "by_ωB97M-V_it_runs": "from intermediate 3 to saddle 3", "its_parts_by_ωB97M-V_kJ_per_mol": {"energy_in_a_vacuum": -8.6, "the_continuum": 39.7, "zero_point_energy": -3.4, "thermal_enthalpy": -0.7, "minus_T_times_entropy": -0.3}, "the_same_rise_by_the_structures'_B3LYP-D4_kJ_per_mol": 26.6}, "rates": [{"celsius": 25, "barrier_by_ωB97M-V_kJ_per_mol": 26.6, "log10_of_the_rate_per_second_with_1_mol_per_L_of_etchant": {"ωB97M-V": 8.1, "PBE0-D3(BJ)": 7.8, "r²SCAN-D4": 8.3, "LC-ωPBE-D3(BJ)": 7.9, "CCSD(T)": 7.5, "ωB97M-V in C-PCM": 6.6}}, {"celsius": 80, "barrier_by_ωB97M-V_kJ_per_mol": 34.9, "log10_of_the_rate_per_second_with_1_mol_per_L_of_etchant": {"ωB97M-V": 7.7, "PBE0-D3(BJ)": 7.3, "r²SCAN-D4": 8.3, "LC-ωPBE-D3(BJ)": 7.5, "CCSD(T)": 7.0, "ωB97M-V in C-PCM": 6.2}}], "net_reaction": {"about": "That bond's reaction with the neutral reagent, between separate molecules in the continuum with no explicit water, each at 1 mol/L but for water, which is pure. Against eight measured equilibria, ωB97M-V's net reactions are 28 kJ/mol (109%) too favourable for the four in which HF replaces a borate's OH, and 6 (47%) off on average for the rest. Against the NBS tables (Wagman et al., J. Phys. Chem. Ref. Data 11, Suppl. 2, 1982), ωB97M-V in SMD hydrates a lone HF 14 kJ/mol (43%) too weakly, and a water 4 kJ/mol (16%) too strongly, which by itself makes the side with HF too high.", "smiles": "F + F[Si](F)(F)O[SiH3] >> F[Si](F)(F)F + O[SiH3]", "free_energy_at_25_C_kJ_per_mol": {"ωB97M-V": -10.3, "PBE0-D3(BJ)": -9.0, "r²SCAN-D4": -14.7, "LC-ωPBE-D3(BJ)": -5.9, "CCSD(T)": -10.4, "ωB97M-V in C-PCM": -7.1}, "energy_without_thermal_terms_by_ωB97M-V_kJ_per_mol": -5.2}, "other_saddles_or_held_points": {"about": "These are the structures' own B3LYP-D4 energies, with no thermal terms, above the reactants' complex. None is on the paths above.", "list": [{"between": ["the products' complex", "an adduct"], "is_a_saddle": true, "energy_kJ_per_mol": -13.3, "changing_bonds_ang": ["Si–O 2.83"]}, {"between": ["intermediate 3", "an adduct"], "is_a_saddle": true, "energy_kJ_per_mol": -8.7, "changing_bonds_ang": ["O–H 1.15", "O–H 1.57", "O–H 1.28"]}]}, "starts_in_the_search": 8625, "series": ["Si–OSiH₃, with OH or F on the centre, in which what changes is the number of F groups on the centre", "Si–OSiH₃, with F or OSiH₃ on the centre, in which what changes is the number of OSiH₃ groups on the centre", "SiF₃ bound to another Si through O, in which what changes is the group that leaves", "Si–OSiH₃, with F or CH₃ on the centre, in which what changes is the number of CH₃ groups on the centre", "SiF₃ bound to SiH₃ through a bridge, in which what changes is the bridge", "SiF₃–OSiH₃ with each etchant"], "structures_ang": {"the separate cluster": ["F -0.840 -1.371 2.127", "Si -1.008 -0.107 1.184", "F -0.867 1.173 2.108", "F -2.503 -0.129 0.655", "O 0.038 -0.112 0.014", "Si 1.081 0.096 -1.262", "H 1.416 1.532 -1.351", "H 0.395 -0.367 -2.486", "H 2.287 -0.714 -0.989"], "the reactants' complex": ["F -0.121 -2.302 2.896", "Si 0.363 -1.525 1.595", "F -0.845 -0.577 1.206", "F 1.575 -0.625 2.076", "O 0.740 -2.575 0.481", "Si 1.386 -3.050 -0.979", "F 1.220 0.042 -0.749", "O -0.741 0.229 -2.078", "O -1.259 2.828 1.281", "O 1.364 2.410 0.620", "O -2.580 1.496 -0.682", "H 2.761 -2.527 -1.100", "H 1.397 -4.529 -0.955", "H 0.520 -2.562 -2.072", "H 0.343 0.122 -1.340", "H -1.465 0.706 -1.562", "H -1.083 -0.660 -2.269", "H -1.421 2.421 2.145", "H -0.296 2.676 1.100", "H 1.385 1.548 0.152", "H 1.939 2.291 1.392", "H -2.127 2.003 0.044", "H -3.056 2.161 -1.202"], "held point 1": ["F 1.129 -3.270 -1.181", "Si 1.024 -1.711 -0.902", "F 0.530 -1.574 0.597", "F 2.505 -1.148 -0.967", "O 0.052 -1.031 -1.938", "Si -0.465 0.196 -2.942", "F 0.770 1.517 -0.394", "O 2.477 1.095 1.715", "O -2.728 -0.831 0.310", "O -1.145 1.265 0.971", "O 0.206 0.746 3.241", "H -1.064 -0.470 -4.120", "H -1.485 0.994 -2.236", "H 0.693 1.016 -3.350", "H -0.124 1.398 0.199", "H 1.982 1.241 0.880", "H 3.007 0.299 1.556", "H -3.640 -0.549 0.138", "H -2.476 -1.336 -0.479", "H -1.705 0.493 0.693", "H -0.760 1.030 1.861", "H 0.130 -0.167 3.556", "H 1.088 0.794 2.795"], "intermediate 1": ["F -0.723 2.091 -2.694", "Si 0.006 1.106 -1.619", "F 1.259 0.843 -2.724", "F 1.098 1.731 -0.561", "O -0.353 -0.512 -1.542", "Si 0.294 -1.825 -2.342", "F -1.224 1.460 -0.503", "O -0.913 2.165 2.120", "O 2.174 -0.185 1.254", "O -0.111 -0.251 2.452", "O -1.689 -1.350 0.769", "H -0.461 -2.999 -1.847", "H 0.107 -1.691 -3.804", "H 1.728 -1.986 -2.017", "H -1.107 2.077 1.163", "H -0.737 -0.761 1.809", "H -1.764 2.370 2.540", "H 2.080 0.562 0.635", "H 2.924 0.045 1.825", "H -0.435 0.722 2.419", "H 0.817 -0.252 2.022", "H -1.654 -2.319 0.736", "H -1.318 -1.044 -0.090"], "saddle 1": ["F -3.071 0.376 -0.417", "Si -1.619 -0.006 -1.192", "F -1.926 0.893 -2.518", "F -2.254 -1.496 -1.508", "O -0.800 0.977 -0.074", "Si -1.416 1.954 1.128", "F -0.139 -0.575 -1.720", "O 1.587 -1.667 1.260", "O 2.960 0.434 -2.127", "O 1.771 0.605 0.159", "O -1.119 -1.734 1.108", "H -2.327 2.981 0.575", "H -2.105 1.161 2.171", "H -0.235 2.619 1.729", "H 0.791 0.794 -0.017", "H 0.599 -1.767 1.281", "H 1.875 -1.689 2.186", "H 2.615 -0.311 -2.646", "H 2.245 0.519 -0.741", "H 1.778 -0.323 0.628", "H 3.913 0.267 -2.050", "H -1.536 -2.581 0.883", "H -1.586 -1.433 1.903"], "intermediate 2": ["F -1.927 2.242 -0.187", "Si -1.550 0.740 0.496", "F -2.958 0.034 -0.066", "F -2.243 1.233 1.952", "O -0.602 0.340 -0.930", "Si -0.578 1.177 -2.362", "F -1.036 -0.700 1.238", "O 0.023 -3.137 0.709", "O 2.412 0.198 1.052", "O 1.242 -1.372 -0.697", "O 0.075 1.571 1.185", "H 0.062 2.506 -2.223", "H 0.242 0.356 -3.287", "H -1.936 1.330 -2.934", "H 0.929 1.061 1.136", "H -0.513 -3.778 0.216", "H 1.831 -0.886 -0.042", "H 3.170 0.729 0.756", "H 2.682 -0.190 1.902", "H 0.842 -2.174 -0.199", "H 0.449 -0.708 -0.831", "H -0.601 -2.445 1.011", "H -0.018 1.872 2.104"], "saddle 2": ["F -2.198 -0.363 1.922", "Si -1.825 0.636 0.611", "F -3.152 0.149 -0.279", "F -2.644 1.917 1.316", "O -0.824 -0.733 -0.045", "Si -0.506 -2.196 0.710", "F -1.213 1.600 -0.609", "O 1.988 0.987 -2.129", "O -0.133 -0.491 -2.348", "O 2.128 0.829 0.641", "O -0.292 1.190 1.624", "H -1.740 -2.987 0.901", "H 0.179 -1.971 2.000", "H 0.400 -2.909 -0.220", "H 1.825 1.907 -2.392", "H 0.704 0.087 -2.333", "H 2.094 1.010 -1.149", "H -0.486 -0.624 -1.195", "H 0.122 -1.350 -2.724", "H 2.757 1.448 1.049", "H 2.469 -0.054 0.859", "H -0.279 0.882 2.545", "H 0.627 1.033 1.246"], "intermediate 3": ["F -1.774 -1.927 -1.930", "Si -0.475 -1.460 -0.992", "F 0.247 -0.602 -2.228", "F 0.393 -2.849 -1.324", "O 0.945 -0.879 0.117", "Si 1.342 -1.480 1.649", "F -1.132 -2.119 0.407", "O -2.209 0.512 1.896", "O -0.293 2.434 -1.359", "O 2.061 1.296 -0.511", "O -1.355 0.112 -0.550", "H 1.411 -2.951 1.581", "H 2.668 -0.899 1.950", "H 0.353 -1.033 2.652", "H 2.697 1.210 -1.238", "H -2.425 1.445 2.053", "H -1.535 0.297 2.561", "H -0.626 3.218 -0.893", "H -0.398 2.631 -2.304", "H 1.432 -0.006 -0.183", "H 1.310 1.825 -0.873", "H -0.979 0.975 -0.882", "H -1.661 0.249 0.400"], "saddle 3": ["F 1.704 -1.892 0.392", "Si 1.278 -0.969 1.705", "F 2.700 -0.167 1.599", "F 0.724 0.176 2.777", "O 1.032 1.210 -0.627", "Si 2.029 0.770 -1.869", "F 1.424 -2.156 2.797", "O -1.657 1.111 -1.103", "O -2.218 0.719 1.602", "O -0.339 -0.994 1.064", "O -1.117 -1.563 -1.255", "H 2.014 1.787 -2.954", "H 1.622 -0.533 -2.457", "H 3.396 0.669 -1.314", "H 0.061 1.235 -0.814", "H -2.131 1.781 -1.619", "H -2.044 1.124 -0.200", "H -3.049 0.330 1.919", "H -2.006 1.428 2.232", "H -0.580 -1.316 0.099", "H -1.042 -0.335 1.377", "H -1.388 -0.638 -1.467", "H -0.410 -1.779 -1.884"], "the products' complex": ["F 0.646 0.247 0.952", "Si 1.704 -0.460 -0.140", "F 0.478 -0.406 -1.315", "F 2.766 -1.054 -1.287", "O -2.061 -0.138 -0.428", "Si -2.445 0.744 0.928", "F 2.871 -0.608 1.048", "O 0.536 3.137 -0.744", "O -1.328 -2.805 -0.077", "O 2.266 1.245 -0.574", "O 1.121 -2.159 0.276", "H -2.032 0.049 2.170", "H -3.921 0.871 0.913", "H -1.828 2.092 0.880", "H -0.157 3.037 -0.070", "H -1.136 -0.093 -0.759", "H 1.563 1.988 -0.644", "H -1.714 -3.223 0.710", "H -1.800 -1.946 -0.178", "H 0.063 3.108 -1.591", "H 2.851 1.310 -1.348", "H 1.429 -2.513 1.127", "H 0.130 -2.422 0.154"]}, "run_times": ["search by a learned potential (OrbMol-v2) plus a model of solvation, 2 runs (14 to 23 atoms): 386 to 1,678 s each on 16 vCPUs (AMD EPYC).", "convergence of saddles, with the descents to their ends, by B3LYP-D4 in C-PCM water, in PySCF, 6 runs (23 atoms): 282 to 1,385 s each on 8 vCPUs (AMD EPYC, Intel Xeon).", "relaxation of the lowest candidates by B3LYP-D4 in C-PCM water, in PySCF, 6 runs (23 atoms): 97 to 332 s each on 8 vCPUs (AMD EPYC, Intel Xeon).", "vibrations by B3LYP-D4 in C-PCM water, in PySCF, 11 runs (23 atoms): 470 to 620 s each on 16 vCPUs (AMD EPYC, Intel Xeon).", "def2-TZVPD single points in PySCF, in four functionals in SMD water, and in ωB97M-V also in C-PCM and a vacuum, 18 runs (2 to 23 atoms): 11 to 933 s each on 4 vCPUs (AMD EPYC, Intel Xeon).", "search by a learned potential (OrbMol-v2) plus a model of solvation, 4 runs (2 to 9 atoms): 11 to 175 s each on 4 vCPUs (AMD EPYC, Intel Xeon).", "relaxation of the lowest candidates by B3LYP-D4 in C-PCM water, in PySCF, 5 runs (2 to 14 atoms): 12 to 144 s each on 4 vCPUs (AMD EPYC, Intel Xeon).", "vibrations by B3LYP-D4 in C-PCM water, in PySCF, 5 runs (2 to 14 atoms): 7 to 233 s each on 4 vCPUs (AMD EPYC)."]}